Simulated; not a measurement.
{"material": "amorphous C₆₉Si₁₆N₁₅ at 3.260 g/cm³", "family": "covalent amorphous films", "design": {"base": "C", "second": "Si", "second_percent": 16, "third": "N", "third_percent": 15, "fourth": null, "fourth_percent": 0, "packing": 102}, "nominal_atomic_percent": {"C": 69.0, "N": 15.0, "Si": 16.0}, "method": "One cell of this glass, which learned potentials quenched from the melt and DFT then relaxed. One cell's values scatter about the glass's. Springs hindered gas molecules from forming while it was hot, and where there is Si they also hinder any O from bonding to C or H. The density is an input. So fast a quench leaves far more dangling bonds than a real film has, and the composition may really crystallise or unmix. VASP then calculated the cells in r²SCAN+rVV10 at one k-point, without spin. A cell counts as relaxed if no force is over 0.15 eV/Å. A learned potential proposes how the ions follow a strain or a field, and directions in which it slides are pinned. That can leave one cell's modulus a fifth too high. The moduli are Voigt's averages, an upper bound. Neighbours are counted within 0.4 Å of the sum of their covalent radii but not across four-membered rings, and their means are over the atoms other than hydrogen. The mean bond length averages each kind of bond's median, and leaves out bonds to hydrogen. The formation energy is from the elements' crystals and molecules, whose runs had their own cutoff and k-meshes, with no correction. The electrons' responses are plain r²SCAN's. The spectrum is of independent electrons on a finer mesh, with the empty bands raised by HSE06's shift. The index is at 633 nm, from ε∞ in a finite field, with that spectrum's dispersion. A defect's absorption can pull a cell's index below √ε∞.", "check_against_measurements": {"summary": "Against measurements on deposited films, at their measured densities, this method's mean error, and its root-mean-square error in a change, were: Young's modulus 15% high and 31% (9 cases, and 4 with no value); index 31% high and 76% (10 cases, and 7 with no value); dielectric constant κ 4% low and 23% (13 cases, and 1 with no value). Over amorphous materials of all sorts, they were 1% high and 2% for 50 bond lengths, and 1% high and 13% for 53 coordination numbers. The index did no better than predicting no change. No formation energy or thermal conductivity was compared.", "properties": {"Young's modulus": {"bar": "missed, with an error in a change of 31%, against a bar of 22% and 143% for predicting no change", "least_change_taken_as_resolved": "37%"}, "dielectric constant κ": {"bar": "missed, with an error in a change of 23%, against a bar of 15% and 40% for predicting no change", "least_change_taken_as_resolved": "27%"}, "mean bond length": {"bar": "missed, with an error in a change of 2.7% among films, against a bar of 2% and 22% for predicting no change", "least_change_taken_as_resolved": "4%"}, "mean coordination number": {"bar": "missed, with an error in a change of 13% (15% among films), against a bar of 10% and 69% for predicting no change", "least_change_taken_as_resolved": "17%"}}, "failed": {"refractive index": "an error in a change of 76%, against a bar of 3.5% and 18% for predicting no change"}}, "caution": "Some of these results are doubtful; see the notes after them.", "atoms_in_the_cell": {"C": 71, "N": 16, "Si": 16}, "density_g_per_cm3": 3.26, "youngs_modulus_gpa": 495.945, "mean_coordination": 3.65, "mean_bond_length_angstrom": 1.614, "formation_energy_ev_per_atom": 0.255, "pressure_gpa": 18.435, "bulk_modulus_gpa": 312.234, "shear_modulus_gpa": 200.744, "failures": [], "structure_from_the_learned_potential": {"cubic_cell_side_angstrom": 9.195, "positions_angstrom": {"C": [[3.359, 9.11, 5.955], [1.556, 1.091, 1.128], [0.052, 3.714, 8.922], [7.292, 5.099, 8.026], [2.314, 4.804, 8.113], [1.007, 6.164, 2.211], [7.954, 2.736, 7.011], [2.789, 3.718, 3.305], [1.172, 3.876, 7.847], [4.858, 1.925, 4.889], [7.68, 3.095, 1.97], [4.823, 8.377, 0.849], [3.106, 0.196, 8.417], [4.093, 3.764, 6.918], [4.896, 0.295, 1.676], [2.519, 5.682, 6.808], [0.688, 3.794, 1.123], [0.76, 8.518, 2.669], [2.047, 0.11, 0.288], [2.618, 8.591, 7.176], [0.749, 3.966, 6.39], [0.459, 3.394, 3.566], [3.005, 2.966, 1.105], [1.973, 3.652, 5.504], [5.916, 4.915, 7.844], [2.245, 2.067, 5.648], [5.592, 1.903, 7.661], [3.688, 2.708, 9.09], [4.715, 6.29, 0.038], [5.551, 1.548, 1.241], [8.912, 3.823, 2.324], [3.693, 4.09, 8.328], [8.821, 3.159, 6.007], [4.514, 0.302, 2.99], [1.592, 1.371, 3.397], [1.668, 2.584, 1.408], [3.504, 3.746, 2.051], [1.709, 2.668, 2.944], [6.784, 2.77, 3.051], [4.781, 1.572, 3.542], [2.944, 7.052, 7.555], [1.215, 0.549, 2.384], [3.725, 1.525, 5.83], [1.71, 1.023, 4.708], [1.694, 7.957, 0.516], [5.597, 3.823, 0.68], [3.185, 1.713, 8.122], [4.248, 8.474, 8.823], [4.204, 7.178, 8.292], [4.935, 4.828, 8.955], [1.344, 5.177, 1.157], [7.877, 4.333, 9.034], [1.212, 7.72, 4.874], [7.069, 3.804, 0.807], [5.458, 2.409, 2.551], [5.182, 2.425, 0.054], [8.784, 2.372, 8.291], [6.571, 2.546, 6.721], [0.116, 8.316, 3.966], [6.145, 2.457, 5.345], [4.172, 2.137, 7.067], [2.381, 8.839, 4.785], [1.927, 5.642, 0.032], [4.954, 3.811, 2.056], [8.621, 2.768, 4.635], [5.339, 4.567, 6.686], [0.799, 7.548, 1.607], [7.147, 2.743, 4.335], [1.618, 4.305, 4.147], [2.133, 6.961, 8.883], [3.164, 4.486, 5.956]], "N": [[6.16, 7.221, 3.827], [3.558, 6.438, 3.814], [5.386, 4.821, 2.934], [8.395, 5.694, 4.655], [8.941, 0.228, 6.714], [7.682, 7.926, 8.803], [4.524, 8.359, 5.62], [5.09, 7.039, 1.126], [7.557, 6.315, 1.874], [0.201, 6.745, 7.238], [5.631, 5.007, 5.444], [6.085, 0.496, 7.527], [7.545, 9.036, 2.074], [8.214, 1.348, 9.065], [6.825, 7.282, 6.407], [7.103, 0.279, 4.88]], "Si": [[6.811, 6.192, 5.121], [7.402, 1.363, 1.337], [8.164, 7.722, 1.169], [7.787, 6.712, 7.645], [3.999, 8.084, 4.042], [1.902, 6.204, 3.81], [0.884, 8.179, 6.676], [5.958, 6.291, 2.413], [0.671, 5.754, 5.945], [8.816, 0.764, 5.032], [4.243, 4.872, 4.376], [6.076, 8.778, 6.068], [1.451, 2.067, 7.468], [8.622, 5.52, 2.934], [7.443, 8.418, 3.656], [7.718, 0.195, 7.971]]}}, "structure_relaxed_by_dft": {"cubic_cell_side_angstrom": 9.195, "positions_angstrom": {"C": [[3.35, 9.115, 5.959], [1.558, 1.104, 1.12], [0.055, 3.707, 8.924], [7.303, 5.077, 8.002], [2.312, 4.816, 8.107], [0.998, 6.171, 2.223], [7.929, 2.78, 7.017], [2.837, 3.724, 3.322], [1.178, 3.875, 7.846], [4.855, 1.911, 4.892], [7.67, 3.111, 1.966], [4.831, 8.372, 0.847], [3.134, 0.209, 8.421], [4.083, 3.757, 6.912], [4.88, 0.291, 1.674], [2.515, 5.669, 6.816], [0.688, 3.795, 1.129], [0.737, 8.538, 2.673], [2.094, 0.124, 0.308], [2.639, 8.591, 7.185], [0.752, 3.949, 6.392], [0.447, 3.379, 3.576], [3.016, 3.0, 1.102], [1.969, 3.645, 5.506], [5.918, 4.9, 7.832], [2.244, 2.071, 5.659], [5.582, 1.92, 7.665], [3.694, 2.722, 9.085], [4.734, 6.293, 0.03], [5.522, 1.544, 1.239], [8.919, 3.796, 2.328], [3.694, 4.095, 8.334], [8.795, 3.197, 6.006], [4.501, 0.292, 2.992], [1.577, 1.385, 3.415], [1.687, 2.604, 1.418], [3.52, 3.785, 2.037], [1.754, 2.672, 2.953], [6.792, 2.74, 3.034], [4.787, 1.561, 3.542], [2.951, 7.062, 7.56], [1.154, 0.581, 2.386], [3.719, 1.508, 5.834], [1.661, 1.028, 4.737], [1.741, 7.963, 0.538], [5.602, 3.824, 0.675], [3.192, 1.71, 8.132], [4.311, 8.485, 8.79], [4.243, 7.188, 8.272], [4.946, 4.828, 8.95], [1.328, 5.183, 1.151], [7.888, 4.33, 9.031], [1.203, 7.735, 4.876], [7.081, 3.807, 0.805], [5.453, 2.393, 2.539], [5.187, 2.438, 0.046], [8.803, 2.377, 8.284], [6.54, 2.6, 6.725], [0.096, 8.314, 3.968], [6.126, 2.473, 5.33], [4.167, 2.143, 7.066], [2.368, 8.845, 4.791], [1.913, 5.643, 0.034], [4.969, 3.817, 2.053], [8.61, 2.793, 4.637], [5.353, 4.514, 6.668], [0.801, 7.555, 1.627], [7.146, 2.743, 4.332], [1.6, 4.302, 4.16], [2.157, 6.978, 8.896], [3.163, 4.484, 5.96]], "N": [[6.16, 7.215, 3.826], [3.541, 6.428, 3.849], [5.396, 4.826, 2.933], [8.388, 5.686, 4.66], [8.956, 0.214, 6.722], [7.67, 7.922, 8.79], [4.523, 8.36, 5.618], [5.046, 7.032, 1.15], [7.552, 6.302, 1.864], [0.198, 6.727, 7.231], [5.614, 4.997, 5.427], [6.102, 0.523, 7.522], [7.533, 9.019, 2.062], [8.237, 1.345, 9.068], [6.819, 7.282, 6.398], [7.121, 0.267, 4.881]], "Si": [[6.796, 6.178, 5.119], [7.387, 1.336, 1.322], [8.164, 7.706, 1.15], [7.786, 6.701, 7.632], [3.974, 8.071, 4.043], [1.884, 6.207, 3.827], [0.902, 8.163, 6.697], [5.956, 6.291, 2.412], [0.655, 5.749, 5.921], [8.831, 0.736, 5.046], [4.228, 4.849, 4.368], [6.068, 8.782, 6.062], [1.469, 2.08, 7.505], [8.612, 5.515, 2.937], [7.446, 8.402, 3.651], [7.738, 0.195, 7.964]]}}, "notes_on_the_results": {"known_limit": "A later test found that the cells of amorphous C₆₉Si₁₆N₁₅ at 3.260 g/cm³ (a packing of 102) have partly unmixed. On average, C is 90% of the atoms in a cell's richer half and 43% in the other, where a random mix would give about 77% and 61%. The means over the cells may therefore depend on their size, and needn't be a uniform film's. "}, "run_times": ["melt and quenches on learned NEPs in LAMMPS, and an anneal on PET-MAD-S 1.6, 6 runs (97 to 103 atoms): 6,435 to 7,339 s each on 4 vCPUs (AMD EPYC).", "r²SCAN+rVV10 relaxation in VASP, 4 runs (97 to 103 atoms): 288 to 493 s each on 16 vCPUs (AMD EPYC, Intel Xeon).", "r²SCAN response to a field in VASP (97 atoms): 1,256 s on 16 vCPUs (AMD EPYC).", "r²SCAN+rVV10 force constants in VASP (97 atoms): 952 s on 16 vCPUs (AMD EPYC).", "r²SCAN+rVV10 elastic constants in VASP, 4 runs (97 to 103 atoms): 409 to 2,700 s each on 16 vCPUs (AMD EPYC).", "HSE06 levels in VASP, 2 runs (97 to 103 atoms): 87 to 103 s each on 16 vCPUs (AMD EPYC).", "r²SCAN optical spectrum in VASP, 2 runs (97 to 103 atoms): 253 to 479 s each on 16 vCPUs (AMD EPYC).", "r²SCAN response to a field in VASP, with no result: 48 s on 16 vCPUs (AMD EPYC)."]}